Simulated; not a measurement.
{"formula": "La2CoO4", "space_group": "Cmce", "property": "band gap and magnetic moments under pressure", "method": {"name": "r²SCAN+U (U = 2.3 eV on Co), from cells of slightly less and more volume with the shape and atoms relaxed, at 0 K", "program": "dft", "known_error": "In our tests of r²SCAN on nine mostly stiff crystals without moments, the gap's dE/d ln V was on average 1.0 eV from the measured one and its dE/dP 7 meV per GPa, though a soft crystal's error per GPa can be many times that, and those tests say nothing of a magnet's slopes."}, "notes": ["The remaining notes are on the crystal's structure and ground state.", "In our tests on oxides, the gap in r²SCAN with a U missed measured ones by 0.5 eV on average, and was about as often too wide as too narrow.", "r²SCAN+U can choose the wrong magnetic order, or give one to a crystal that really has none."], "values": {"gap_slope_with_pressure_meV_per_GPa": -74.5, "gap_slope_with_log_volume_eV": 9.94, "least_direct_gap_slope_with_log_volume_eV": 8.5, "log_moment_slope_with_log_volume": 0.17, "hydrostatic_bulk_modulus_GPa": 133}, "structure": {"cell": {"a": 5.465, "b": 12.581, "c": 5.672}, "sites": [["La", "8f", 0, 0.1379, 0.4839], ["Co", "4a", 0, 0, 0], ["O", "8e", 0.25, 0.484, 0.25], ["O", "8f", 0, 0.1814, 0.0653]], "relaxed_in": "r²SCAN+U (U = 2.3 eV on Co)", "starting_structure": "a calculated one from the Open Quantum Materials Database"}, "ground_state": {"method": "r²SCAN+U", "program": "dft", "energy_above_hull_meV_per_atom": 13, "band_gap_eV": 2.5, "magnetic_order": "antiferromagnetic"}, "notes_on_the_results": {"notes": ["With 2% less and more volume (steps of 0.02 in ln V), and the shape and atoms relaxed, in the same magnetic order, the pressure changes by +2.79 and −2.55 GPa, which is a bulk modulus of 133 GPa. Each 1% of volume changes a by 0.35%, b by 0.20% and c by 0.46%.", "The r²SCAN+U gap changes by −206 meV when squeezed and by +191 meV when stretched, so dE/d ln V is 9.94 eV and dE/dP is −74.5 meV per GPa.", "The least direct gap changes by −173 meV when squeezed and by +167 meV when stretched, so its dE/d ln V is 8.50 eV and its dE/dP is −63.7 meV per GPa.", "The integral of the spin density's size, which is 0.41 μB per atom, changes by −0.34% when squeezed and by +0.32% when stretched, so d ln m/d ln V is 0.17."]}, "run_times": {"this_property": ["r²SCAN+U relaxation in a fixed cell, 8 runs (14 atoms, 200 k-points, spin-polarised): from 18 s (1 step) to 73 s (5 steps) on 16 vCPUs (AMD EPYC), summing to 6.2 min.", "r²SCAN+U single point with band energies, 3 runs (14 atoms, 200 k-points, spin-polarised): from 22 s (bands at 70 k-points) to 34 s (bands at 46 k-points) on 16 vCPUs (AMD EPYC), summing to 80 s.", "Together these used 2.0 vCPU-hours."]}}